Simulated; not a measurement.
{"formula": "Na2TlAg3Cl6", "space_group": "C2/m", "property": "spin–orbit splittings at the band edges", "method": {"name": "r²SCAN with spin–orbit coupling", "program": "dft", "known_error": "In our tests on 11 semiconductors with no atom heavier than tellurium, r²SCAN's split-off energies were typically 5% under the measured ones (in Carrier and Wei, arXiv:cond-mat/0403409), while its gaps are usually too narrow, and its spin splittings have had only one test against measurement (Sakano et al., arXiv:1205.3005)."}, "notes": ["The bands, and so the gap, were made self-consistent with spin–orbit coupling, with no atom moved.", "The crystal has an inversion, which with time reversal keeps every level twofold, so no band's spins are split.", "Coordinates of k are in the reciprocal axes of the conventional cell.", "The remaining notes are on the crystal's structure and ground state.", "r²SCAN+rVV10 puts Cu's and Ag's filled d levels too high, so such a compound's gap is typically 1 to 2 eV too narrow, and can close."], "structure": {"cell": {"a": 17.184, "b": 4.016, "c": 8.124, "beta": 101.51}, "sites": [["Na", "4i", 0.3303, 0, 0.6593], ["Tl", "2a", 0, 0, 0], ["Ag", "2c", 0, 0, 0.5], ["Ag", "4i", 0.3378, 0, 0.169], ["Cl", "4i", 0.1663, 0, 0.5824], ["Cl", "4i", 0.1802, 0, 0.0954], ["Cl", "4i", 0.4974, 0, 0.2802]], "relaxed_in": "r²SCAN+rVV10", "starting_structure": "a calculated one from the Alexandria database"}, "values": {"r²SCAN_gap_without_the_coupling_eV": 2.79, "r²SCAN_gap_with_the_coupling_eV": 2.69, "valence_top_at": "near k = (1, 0.22, −0.5)", "conduction_bottom_at": "zone-boundary point k = (1, 0, −0.5)", "valence_spin_splitting_meV": 0, "valence_spin_splitting_coefficient_α_eV_Å": 0, "conduction_spin_splitting_meV": 0, "conduction_spin_splitting_coefficient_α_eV_Å": 0}, "ground_state": {"method": "r²SCAN+rVV10", "program": "dft", "energy_above_hull_meV_per_atom": 41, "magnetic_order": "none"}, "notes_on_the_results": {"notes": ["Without the coupling, neither edge is a threefold level that lies clear of the other bands, so no split-off energy is given."]}, "run_times": {"this_property": ["r²SCAN single point, 2 runs (12 atoms): 12 s (36 k-points) and 36 s (162 k-points) on 4 vCPUs (Intel Xeon).", "r²SCAN single point with band energies, 2 runs (12 atoms, 36 k-points): 8 s (bands at 86 k-points) and 10 s (bands at 80 k-points) on 16 vCPUs (Intel Xeon).", "r²SCAN single point with band energies (12 atoms, 36 k-points, bands at 41 k-points): 17 s on 4 vCPUs (Intel Xeon).", "r²SCAN+SOC single point with band energies (12 atoms, 36 k-points, with a search for the band edges over many further k-points): 14 s on 16 vCPUs (Intel Xeon).", "Together these used 13 vCPU-minutes."]}}